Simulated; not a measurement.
{"material": "Hf0.5Zr0.5O2 with Al on 6.25% of the cation sites and compensating vacancies on 1.56% of the O sites, as a (111) film at 0% biaxial strain", "series": ["Fluorite oxides with 2 Al on cation sites and 1 anion vacancy, in a cell of 32 formula units, as a (111) film at 0% strain: the host changes", "Hf0.5Zr0.5O2 with 2 X on cation sites and 1 anion vacancy, in a cell of 32 formula units, as a (111) film at 0% strain: the element X changes", "Hf0.5Zr0.5O2 with 2n Al on cation sites and n anion vacancies, in a cell of 32 formula units, as a (111) film at 0% strain: the number n changes", "Hf0.5Zr0.5O2 with 2 Al on cation sites and 1 anion vacancy, in a cell of 32 formula units, as a (111) film: the strain changes"], "method": "Plane-wave PAW DFT in our DFT code, with static nuclei, in a neutral periodic cell of 32 formula units, Hf15Zr15Al2O63. Structures were searched with the learned potential PET-MAD, which also proposed the steps, and relaxed on r²SCAN+rVV10's forces at the k-point (¼, ¼, ¼). Values in r²SCAN, PBEsol and LDA are each relaxed again in that functional, on its own lattice, and HSE06's are single points on the r²SCAN+rVV10 structures. Energies, gaps and charges are taken on four k-points that include Γ, after a search for lower electronic states, which also tries spin in the main method, and in the others if the gap is narrow. A gap is between the last filled and the first empty level there, a defect's included. The smooth cutoff is centred at 570 eV, or 510 eV in HSE06. The film is a bulk cell with no surfaces, whose plane is held at this strain from the same composition's stress-free polar phase (positive is tensile). It can stretch and shear out of that plane. The polar phase's long axis is a, its polar and spacer layers alternate along b, and its polar axis is c. Space groups are those of the pure oxides. The starting state was tested for a plateau by relaxing its atoms further, towards 0.001 eV/Å, and then its cell if they moved, and any fall of over 0.5 meV per formula unit was kept. The reversed states and any minimum on a route weren't tested so. The cations are in one fixed quasi-random arrangement. Coordinations are Hoppe's effective ones, with their weighted bond lengths. The dopants' and vacancies' sites aren't searched again in the reversed state, so it can differ in energy. Uniform reversal is a climbing elastic band on which the rows of anions along c are held in step, as is the ions' net shift along a and b. The atoms are otherwise free. A barrier is its top over the starting state. That top wasn't tested for a second unstable direction, so a lower way may lie beside it. The polarisation is half the charge that a reversal moves along c, by Berry phases. Those phases, and the images' and the reversed state's energies, are at (¼, ¼, ¼). The steepest slope is the field along c at which the band's own path would run downhill throughout. Nothing is relaxed in a field, so it only estimates the intrinsic coercive field. Real films switch by nuclei and moving walls, at lower fields. The free path holds no atoms, and its barrier depends on the cell's size. It was searched with PET-MAD, on which its way between the saddles rests. The other methods have only the saddle that is highest in the main one.", "known_errors": ["The checks against measurements give mean differences, for r²SCAN+rVV10 unless another method is named. Our marks were set beforehand. A value's is in brackets, and changes between compositions or stresses have to be within 50% of their size, with 80% going the right way.", "The polarisation by the tetragonal route, against spontaneous ones inferred from Y-doped HfO2 films: 12% off on 3 values (mark 20%). This met our marks.", "That polarisation, against √3 times the remanent one of (111) HfO2 films with Ce, Y or Zr: 2.1 times as large on 5 values (mark 20%); the changes are 46% off; 2 of 2 go the right way. This missed our marks. A remanent value counts only the part of a film that is polar and switches.", "The steepest slope of a uniform reversal's energy against its polarisation, on the route where it's least, against the coercive fields along c of (111) HfO2 films with Ce, Y or Zr: 7.7 times as large on 5 values (mark 50%). This missed our marks. Films switch by nuclei and moving walls.", "Barriers have no measured values. Other dopants weren't checked, nor the effects of vacancies or strain.", "VASP's r²SCAN+rVV10 differs by 4% on 22 barriers (of 74 meV per formula unit on average).", "In undoped crystals, on 24 barriers (of 106 meV per formula unit on average), the differences from the RPA are 5% for r²SCAN+rVV10, 7% for r²SCAN, 5% for PBEsol, 9% for LDA and 12% for HSE06.", "The free path is searched twice, the second time harder, and the lower sound one is kept. ", "Our DFT code warns that the Berry phases' mesh is coarse, but 2×2×4 k-points changed 15 polarisations by 0.3% at most.", "Another quasi-random arrangement of the dopants changed 48 uniform barriers by 11% on average, and 37 meV per formula unit at most."], "doubts": ["Some of these results are doubtful; see the notes after them."], "starting_state": {"r²SCAN+rVV10": {"a_b_c_A": [5.244, 5.022, 5.043], "volume_per_cation_site_A3": 33.21, "by_element": {"Al": {"coordination": 5.0, "bond_A": 1.898, "bader_charge_e": 2.59}, "Hf": {"coordination": 6.6, "bond_A": 2.126, "bader_charge_e": 2.73}, "Zr": {"coordination": 6.5, "bond_A": 2.134, "bader_charge_e": 2.69}, "O": {"coordination": 3.3, "bond_A": 2.113, "bader_charge_e": -1.37}}, "mean_anion_shifts_from_fluorite_A": {"tetragonal_along_a": 0.354, "polar_along_c": 0.235, "antipolar_along_c": 0.245}, "mean_stress_in_the_plane_GPa": -0.1}, "gap_eV": {"r²SCAN+rVV10": 4.05, "HSE06": 5.18}}, "uniform_reversal": {"by the tetragonal structure": {"motion": "The threefold oxygens go back through their fluorite sites, and the same layers end polar.", "barrier_meV_per_formula_unit": {"r²SCAN+rVV10": 49.2, "r²SCAN": 47.0, "PBEsol": 47.9, "LDA": 50.2, "HSE06": 43.4}, "polarisation_uC_per_cm2": {"r²SCAN+rVV10": 42.8, "r²SCAN": 40.3, "PBEsol": 44.3, "LDA": 47.0}, "steepest_slope_as_a_field_there_and_back_MV_per_cm": {"r²SCAN+rVV10": [7.8, 5.2], "r²SCAN": [8.9, 6.5], "PBEsol": [8.6, 7.6], "LDA": [8.3, 5.7]}, "reversed_state's_energy_meV_per_formula_unit": {"r²SCAN+rVV10": 37.6, "r²SCAN": 35.3, "PBEsol": 33.4, "LDA": 37.7}, "r²SCAN+rVV10": {"tetragonal_minimum": "a distorted one, in which only 53% of the Hf and Zr that could have eight bonds keep them", "polarisation_normal_to_the_film_uC_per_cm2": 25.0, "anions'_mean_travel_against_the_cations_A": 0.461, "effective_charge_of_an_anion_over_that_travel_e": -1.95, "images": {"charge_switched_uC_per_cm2": [0.0, 6.4, 12.7, 18.9, 24.2, 32.5, 38.7, 46.7, 56.0, 63.7, 69.3, 78.5, 85.6], "energy_meV_per_formula_unit": [0.0, 4.9, 14.5, 23.3, 25.7, 20.8, 16.7, 22.9, 36.8, 46.9, 49.4, 42.9, 37.6], "largest_force_left_eV_per_A": 0.03}}, "top": {"r²SCAN+rVV10": {"a_b_c_A": [5.263, 5.043, 5.066], "angles_deg": [89.6, 89.6, 89.5], "volume_per_cation_site_A3": 33.61, "by_element": {"Al": {"coordination": 4.7, "bond_A": 1.898, "bader_charge_e": 2.6}, "Hf": {"coordination": 6.2, "bond_A": 2.116, "bader_charge_e": 2.73}, "Zr": {"coordination": 6.1, "bond_A": 2.12, "bader_charge_e": 2.68}, "O": {"coordination": 3.1, "bond_A": 2.102, "bader_charge_e": -1.37}}, "mean_anion_shifts_from_fluorite_A": {"tetragonal_along_a": 0.345, "polar_along_c": -0.135, "antipolar_along_c": -0.148}, "mean_stress_in_the_plane_GPa": 1.2}, "gap_eV": {"r²SCAN+rVV10": 4.06, "HSE06": 5.19}}}, "with the layers changing roles": {"motion": "The spacer layers turn polar as the polar ones turn into spacers. Halfway is the Pbcn structure, or the tetragonal one where the antipolar shift vanishes.", "barrier_meV_per_formula_unit": {"r²SCAN+rVV10": 56.6, "r²SCAN": 41.6, "HSE06": 35.3}, "HSE06_along_the_band": {"about": "The r²SCAN+rVV10 top is image 7, where the start is 0. HSE06 was run on each inner image whose r²SCAN+rVV10 energy over the start is positive and exceeds 80% of HSE06's at that top, and its highest counts as its top. Its own path wasn't relaxed.", "energy_by_image_meV_per_formula_unit": {"3": 25.6, "4": 34.4, "5": 35.3, "6": 35.2, "7": 33.2, "8": 33.9, "9": 33.8, "10": 28.9, "11": 20.6, "the band's end": 18.9}}, "another_way": "In r²SCAN+rVV10 this band keeps an antipolar shift halfway, as the Pbcn structure does. A second band to the same state, begun by the tetragonal structure, has a barrier of 40.6 meV per formula unit. So this route's other values aren't for the lowest way to that state. It's also under the other routes' barriers to reversal.", "polarisation_uC_per_cm2": {"r²SCAN+rVV10": 41.2, "r²SCAN": 38.9, "PBEsol": 42.7, "LDA": 45.3}, "steepest_slope_as_a_field_there_and_back_MV_per_cm": {"r²SCAN": [8.5, 6.4]}, "reversed_state's_energy_meV_per_formula_unit": {"r²SCAN+rVV10": 22.9, "r²SCAN": 20.6, "PBEsol": 22.4, "LDA": 25.9}, "no_field": "In r²SCAN+rVV10, PBEsol and LDA the band takes another way, or is too irregular for one.", "antipolar_shift_near_halfway_A": {"r²SCAN+rVV10": 0.23, "r²SCAN": 0.25, "PBEsol": 0.04, "LDA": 0.04}, "r²SCAN+rVV10": {"polarisation_normal_to_the_film_uC_per_cm2": 24.0, "anions'_mean_travel_against_the_cations_A": 0.443, "effective_charge_of_an_anion_over_that_travel_e": -1.96, "images": {"charge_switched_uC_per_cm2": [0.0, 7.7, 16.4, 24.9, 32.9, 52.0, 51.6, 49.4, 54.3, 60.0, 67.1, 75.2, 82.4], "energy_meV_per_formula_unit": [0.0, 5.7, 19.9, 36.3, 48.8, 55.8, 56.0, 56.9, 55.3, 51.4, 41.4, 28.4, 22.9], "largest_force_left_eV_per_A": 0.07}}, "top": {"r²SCAN+rVV10": {"a_b_c_A": [5.401, 5.001, 5.114], "angles_deg": [89.5, 87.6, 88.4], "volume_per_cation_site_A3": 34.49, "by_element": {"Al": {"coordination": 4.8, "bond_A": 1.877, "bader_charge_e": 2.59}, "Hf": {"coordination": 5.9, "bond_A": 2.098, "bader_charge_e": 2.73}, "Zr": {"coordination": 5.8, "bond_A": 2.107, "bader_charge_e": 2.69}, "O": {"coordination": 2.9, "bond_A": 2.085, "bader_charge_e": -1.37}}, "mean_anion_shifts_from_fluorite_A": {"tetragonal_along_a": 0.418, "polar_along_c": -0.031, "antipolar_along_c": 0.23}, "mean_stress_in_the_plane_GPa": 1.2}, "gap_eV": {"r²SCAN+rVV10": 4.03, "HSE06": 5.15}}}, "across the cation planes": {"motion": "The threefold oxygens go on through a plane of cations, by the Pbcm structure. That moves charge the opposite way to the other two routes.", "barrier_meV_per_formula_unit": {"r²SCAN+rVV10": 144.8, "r²SCAN": 157.6, "PBEsol": 143.2, "LDA": 139.6, "HSE06": 172.4}, "polarisation_uC_per_cm2": {"r²SCAN+rVV10": 72.8, "r²SCAN": 74.3, "PBEsol": 71.5, "LDA": 71.1}, "steepest_slope_as_a_field_there_and_back_MV_per_cm": {"r²SCAN+rVV10": [17.6, 15.6], "r²SCAN": [18.3, 16.1], "PBEsol": [17.5, 15.9], "LDA": [18.4, 17.2]}, "reversed_state's_energy_meV_per_formula_unit": {"r²SCAN+rVV10": 12.6, "r²SCAN": 12.2, "PBEsol": 10.9, "LDA": 11.6}, "r²SCAN+rVV10": {"polarisation_normal_to_the_film_uC_per_cm2": 42.5, "anions'_mean_travel_against_the_cations_A": 0.759, "effective_charge_of_an_anion_over_that_travel_e": -2.02, "images": {"charge_switched_uC_per_cm2": [0.0, 7.5, 18.4, 33.7, 53.5, 76.3, 95.9, 112.3, 126.3, 137.8, 145.7], "energy_meV_per_formula_unit": [0.0, 7.5, 39.5, 85.6, 124.1, 144.5, 130.7, 96.3, 54.1, 21.7, 12.6], "largest_force_left_eV_per_A": 0.04}}, "top": {"r²SCAN+rVV10": {"a_b_c_A": [5.248, 4.962, 5.01], "angles_deg": [91.1, 90.4, 90.5], "volume_per_cation_site_A3": 32.61, "by_element": {"Al": {"coordination": 5.0, "bond_A": 1.916, "bader_charge_e": 2.59}, "Hf": {"coordination": 6.3, "bond_A": 2.121, "bader_charge_e": 2.72}, "Zr": {"coordination": 6.1, "bond_A": 2.127, "bader_charge_e": 2.67}, "O": {"coordination": 3.1, "bond_A": 2.096, "bader_charge_e": -1.36}}, "mean_anion_shifts_from_fluorite_A": {"tetragonal_along_a": 0.362, "polar_along_c": 0.63, "antipolar_along_c": 0.629}, "mean_stress_in_the_plane_GPa": 1.7}, "gap_eV": {"r²SCAN+rVV10": 3.78, "HSE06": 4.93}}}}, "easiest_uniform_route": {"r²SCAN+rVV10": "with the layers changing roles", "r²SCAN": "with the layers changing roles", "note": "r²SCAN+rVV10 counts the second band with the layers changing roles. The other methods have only the first bands."}, "lowest_free_path_found": {"search": "PET-MAD relaxed 14 paths, towards 3 reversed states. The one that was kept, by its r²SCAN+rVV10 top, began as the route with the layers changing roles, taken as a moving front. It has 1 high summit in PET-MAD, of which r²SCAN+rVV10 refined 1. No path began from the second, lower band with the layers changing roles, which might have led to a lower one.", "barrier_meV_per_formula_unit": {"r²SCAN+rVV10": 23.5, "PBEsol": 24.4, "HSE06": 21.5}, "r²SCAN+rVV10": {"barrier_eV_per_cell": 0.75, "barrier_over_the_lowest_uniform_one": 0.58, "rows_of_oxygen_at_the_top": {"under a fifth of the way": 7, "on their way": 7, "over four fifths of the way": 2}}, "top": {"r²SCAN+rVV10": {"a_b_c_A": [5.227, 5.046, 5.06], "angles_deg": [89.6, 90.0, 89.9], "volume_per_cation_site_A3": 33.37, "by_element": {"Al": {"coordination": 4.0, "bond_A": 1.821, "bader_charge_e": 2.59}, "Hf": {"coordination": 6.2, "bond_A": 2.115, "bader_charge_e": 2.73}, "Zr": {"coordination": 6.3, "bond_A": 2.135, "bader_charge_e": 2.69}, "O": {"coordination": 3.0, "bond_A": 2.101, "bader_charge_e": -1.37}}, "mean_anion_shifts_from_fluorite_A": {"tetragonal_along_a": 0.318, "polar_along_c": 0.096, "antipolar_along_c": 0.088}, "mean_stress_in_the_plane_GPa": 0.9}, "gap_eV": {"r²SCAN+rVV10": 4.14, "HSE06": 5.29}}}, "changes": {"from": "Hf0.5Zr0.5O2 with Al on 6.25% of the cation sites and compensating vacancies on 1.56% of the O sites, stress-free", "the barrier to uniform reversal by the tetragonal structure, in meV per formula unit": {"r²SCAN+rVV10": 0.0, "r²SCAN": 1.2, "PBEsol": 2.0, "LDA": 2.1, "HSE06": -1.3, "methods_agree_on_the_sign": "too close to tell"}, "the barrier to uniform reversal with the layers changing roles, in meV per formula unit": "Not compared, as the two cases' bands pass by different structures halfway.", "the barrier to uniform reversal across the cation planes, in meV per formula unit": {"r²SCAN+rVV10": 3.4, "r²SCAN": 2.9, "PBEsol": 2.9, "LDA": 3.6, "HSE06": 1.6, "methods_agree_on_the_sign": "too close to tell"}, "the barrier on the lowest free path found, in meV per formula unit": {"r²SCAN+rVV10": -6.9, "PBEsol": -5.9, "HSE06": -6.0, "methods_agree_on_the_sign": "yes among these, but there is no value in r²SCAN and LDA"}, "the polarisation that reverses by the tetragonal structure, in μC/cm²": {"r²SCAN+rVV10": -0.3, "r²SCAN": -0.3, "PBEsol": -0.1, "LDA": 0.0, "methods_agree_on_the_sign": "too close to tell"}, "the polarisation that reverses across the cation planes, in μC/cm²": {"r²SCAN+rVV10": 0.0, "r²SCAN": -0.1, "PBEsol": -0.1, "LDA": -0.2, "methods_agree_on_the_sign": "too close to tell"}}, "r²SCAN+rVV10_structure_at_the_top_by_the_tetragonal_structure": {"cell_A": [[10.526, 0.047, 0.028], [0.046, 10.085, 0.028], [0.046, 0.047, 10.132]], "fractional_positions": {"Al": "0.9840 0.9862 0.0169; 0.2756 0.5041 0.2822", "Hf": "0.9993 0.0051 0.5197; 0.0152 0.2308 0.7793; 0.9884 0.4981 0.5095; 0.0081 0.7510 0.2648; 0.2328 0.2700 0.5136; 0.2332 0.7438 0.5246; 0.5125 0.2485 0.2823; 0.5098 0.2457 0.7820; 0.4911 0.5051 0.0318; 0.4843 0.5048 0.5289; 0.5108 0.7480 0.2786; 0.7646 0.0024 0.7752; 0.7415 0.2365 0.0222; 0.7401 0.2382 0.5229; 0.7396 0.7450 0.0239", "Zr": "0.0069 0.2417 0.2554; 0.9855 0.5015 0.0135; 0.9903 0.7409 0.7635; 0.2658 0.0151 0.2834; 0.2645 0.0171 0.7675; 0.2521 0.2587 0.0335; 0.2559 0.5064 0.7800; 0.2474 0.7366 0.0498; 0.4872 0.0028 0.0272; 0.4913 0.0049 0.5295; 0.5043 0.7439 0.7775; 0.7656 0.9998 0.2719; 0.7587 0.4989 0.2715; 0.7558 0.4962 0.7680; 0.7375 0.7397 0.5253", "O": "0.1631 0.1357 0.1629; 0.1048 0.1346 0.4038; 0.1503 0.1285 0.6489; 0.1018 0.0801 0.9024; 0.0824 0.3585 0.1053; 0.1654 0.3976 0.3747; 0.0750 0.3562 0.6176; 0.1665 0.3483 0.8657; 0.1616 0.6198 0.1853; 0.0796 0.6546 0.4258; 0.1399 0.6188 0.6600; 0.1043 0.6415 0.9112; 0.0850 0.8594 0.0968; 0.1643 0.8744 0.3759; 0.0921 0.8718 0.6445; 0.4055 0.1398 0.1526; 0.3582 0.1424 0.4090; 0.3992 0.1302 0.6617; 0.3575 0.1346 0.9045; 0.3305 0.4071 0.1376; 0.4130 0.3917 0.3784; 0.3317 0.3943 0.6304; 0.4141 0.3851 0.8875; 0.4032 0.6428 0.1498; 0.3417 0.6298 0.3978; 0.3880 0.6376 0.6505; 0.3517 0.6288 0.9065; 0.3336 0.8977 0.1296; 0.4218 0.8954 0.3731; 0.3320 0.8952 0.6188; 0.3916 0.8825 0.8788; 0.6511 0.1078 0.1431; 0.6077 0.1101 0.3954; 0.6488 0.1066 0.6451; 0.6063 0.1073 0.8944; 0.5842 0.3538 0.1234; 0.6681 0.3511 0.3702; 0.5777 0.3511 0.6218; 0.6678 0.3497 0.8705; 0.6477 0.6104 0.1422; 0.5972 0.6093 0.3957; 0.6365 0.6085 0.6444; 0.5999 0.6091 0.8942; 0.5833 0.8524 0.1182; 0.6715 0.8505 0.3667; 0.5812 0.8512 0.6206; 0.6637 0.8547 0.8686; 0.9108 0.1146 0.1314; 0.8570 0.1381 0.3892; 0.8990 0.1306 0.6421; 0.8549 0.1423 0.8859; 0.8355 0.3817 0.1137; 0.9206 0.3954 0.3546; 0.8243 0.3948 0.6033; 0.9221 0.3969 0.8535; 0.8999 0.6274 0.1470; 0.8450 0.6314 0.3941; 0.8877 0.6267 0.6447; 0.8478 0.6318 0.8948; 0.8399 0.8791 0.1239; 0.9213 0.8965 0.3720; 0.8405 0.8814 0.6268; 0.9201 0.8934 0.8770"}}, "notes_on_the_results": {"doubts": ["In PBEsol the band with the layers changing roles settled on another way than in r²SCAN+rVV10, so its top (40.5 meV per formula unit) isn't counted as this route's barrier.", "In LDA the band with the layers changing roles settled on another way than in r²SCAN+rVV10, so its top (40.3 meV per formula unit) isn't counted as this route's barrier.", "In r²SCAN+rVV10 the band with the layers changing roles turns sharply at its highest image, which thus wasn't climbing when the band ended. So that barrier is only that image's height, and may be no saddle's.", "The structure found as the free path's top lies no higher than an end of its path in r²SCAN (19.3 meV per formula unit) and LDA (21.8 meV per formula unit), so it's no top there, and isn't given as a barrier.", "The free path's top lies at 1.13 eV a cell in PET-MAD and 0.75 in r²SCAN+rVV10, where an atom has moved 0.53 Å from the path. So the search is a poor guide here, and it wasn't tested that this saddle still joins the two states."]}, "run_times": ["tighter r²SCAN+rVV10 relaxations of the phases in our DFT code, 5 runs (95 atoms): 47 to 231 s each on 8 vCPUs (AMD EPYC, Intel Xeon).", "one route's r²SCAN+rVV10 relaxations and elastic bands in our DFT code, with starts and steps from PET-MAD, 5 runs (95 atoms): 494 to 1,202 s each on 8 vCPUs (AMD EPYC).", "a search for paths with PET-MAD, and its r²SCAN+rVV10 saddles in our DFT code, 2 runs (95 atoms): 1,797 to 2,395 s each on 16 vCPUs (Intel Xeon).", "r²SCAN+rVV10 single points in our DFT code, with a search for lower electronic states and Bader charges (95 atoms): 1,861 s on 8 vCPUs (AMD EPYC).", "the phases, bands and saddle relaxed again in r²SCAN, in our DFT code, with steps from PET-MAD (95 atoms): 2,921 s on 8 vCPUs (Intel Xeon).", "tighter r²SCAN relaxations of the phases in our DFT code (95 atoms): 546 s on 8 vCPUs (Intel Xeon).", "r²SCAN single points in our DFT code, with a search for lower electronic states (95 atoms): 709 s on 8 vCPUs (Intel Xeon).", "the phases, bands and saddle relaxed again in PBEsol, in our DFT code, with steps from PET-MAD (95 atoms): 1,850 s on 8 vCPUs (AMD EPYC).", "tighter PBEsol relaxations of the phases in our DFT code (95 atoms): 289 s on 8 vCPUs (Intel Xeon).", "PBEsol single points in our DFT code, with a search for lower electronic states (95 atoms): 258 s on 8 vCPUs (AMD EPYC).", "the phases, bands and saddle relaxed again in LDA, in our DFT code, with steps from PET-MAD (95 atoms): 3,154 s on 8 vCPUs (AMD EPYC).", "tighter LDA relaxations of the phases in our DFT code (95 atoms): 217 s on 8 vCPUs (Intel Xeon).", "LDA single points in our DFT code, with a search for lower electronic states (95 atoms): 464 s on 8 vCPUs (Intel Xeon).", "HSE06 single points in our DFT code, with a search for lower electronic states (95 atoms): 3,847 s on 16 vCPUs (Intel Xeon).", "r²SCAN+rVV10 single points in our DFT code, with a search for lower electronic states and Berry phases (95 atoms): 5,451 s on 8 vCPUs (Intel Xeon).", "r²SCAN single points in our DFT code, with a search for lower electronic states and Berry phases (95 atoms): 2,355 s on 8 vCPUs (Intel Xeon).", "PBEsol single points in our DFT code, with a search for lower electronic states and Berry phases (95 atoms): 821 s on 8 vCPUs (Intel Xeon).", "LDA single points in our DFT code, with a search for lower electronic states and Berry phases (95 atoms): 791 s on 8 vCPUs (Intel Xeon).", "r²SCAN+rVV10 single points in our DFT code, with a search for lower electronic states (95 atoms): 199 s on 8 vCPUs (AMD EPYC).", "HSE06 single points in our DFT code, with a search for lower electronic states, 2 runs (95 atoms): 14 to 73 s each on one H100."]}